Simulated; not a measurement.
{"formula": "InF3", "space_group": "R-3c", "property": "point defect", "of": {"defect": "Zn on In's site"}, "method": {"name": "r²SCAN supercell at one k-point, searched from several starting structures in PBEsol, corrected for its size, and set against HSE06's band edges", "program": "VASP 6.6.1, with our DFT code for the band edges and the permittivity, and pydefect 0.10.1 for the correction", "known_error": "Twenty-four acceptors' levels were 0.26 eV from measured ones on average, and mostly too deep, and localised holes were up to 0.8 eV too deep; formation energies were 0.5 eV off for Schottky and Frenkel pairs, nearly all in halides, and a like calculation of neutral oxygen vacancies was 0.8 eV off."}, "notes": ["Charges from +1 to −1 were calculated, in a supercell of 64 atoms whose images lie 10.6 Å apart. There, at one mean-value k-point, away from Γ, VASP relaxed ten defect structures with PBEsol, and then, with r²SCAN, the best at each charge that the defect held. A relaxation stops, often at its first step in the second functional, once it is predicted to gain under 4 meV more in the first or 8 meV in the second, and that gain is counted. One that runs out of steps may have up to 50 meV left. The size correction (after Kumagai and Oba) uses a static permittivity of 5.8 to 6.5 by axis.", "The remaining notes are on the crystal's structure and ground state.", "The gap of a halide in r²SCAN is typically 25 to 35% too narrow, by our tests."], "caution": "Some of these results are doubtful; see the notes after them.", "structure": {"cell": {"a": 5.294, "c": 14.604}, "sites": [["In", "6b", 0, 0, 0], ["F", "18e", 0.3667, 0, 0.25]], "relaxed_in": "r²SCAN", "starting_structure": "a measured one from the Crystallography Open Database"}, "values": {"host_band_gap_eV": 6.45, "stable_charges": [0, -1], "further_charges_may_be_stable": true, "transition_levels": [{"charges": "0/-1", "above_valence_band_eV": 3.46, "below_conduction_band_eV": 2.99, "kind": "hole localised at the defect"}], "formation_energy_with_fermi_level_at_valence_band_top_eV": {"0": 0.65, "-1": 4.12}, "formation_energy_with_fermi_level_in_mid_gap_eV": 0.65, "growth_for_these_energies": {"favours_the_defect": "most", "chemical_potentials_from_elements_at_0_K_eV": {"Zn": -5.59, "In": -7.95}, "in_equilibrium_with": ["F₂ gas at 1000 K and 1 bar", "solid ZnF₂ from the Materials Project"]}, "unpaired_electrons": {"0": 1, "-1": 0}, "capture_of_a_carrier": {"charge_before": 0, "captures": "electron", "zero_phonon_line_eV": 2.99, "relaxation_energy_eV": 1.4, "mean_phonon_energy_meV": 65, "huang_rhys_factor": 21.5, "classical_barrier_to_nonradiative_capture_eV": 0.45, "emission_peak_if_radiative_eV": 1.59, "emission_width_at_300_K_eV": 0.77}}, "ground_state": {"method": "r²SCAN", "program": "our DFT code", "energy_above_hull_meV_per_atom": 0, "magnetic_order": "none"}, "notes_on_the_results": {"notes": ["Aligned by the mean electrostatic potential, HSE06's valence-band top lies 0.97 eV below r²SCAN's, and its conduction-band bottom 0.35 eV above r²SCAN's, whose gap is 5.13 eV with the supercell's settings. Unless it is said below, a deep level stays put while those edges move, so its depth changes by that edge's shift.", "At the level (0/−1) the hole is localised on a single Zn (one with 6 F neighbours). Its energy is taken from the orbital that it empties, in the distorted cell with that orbital filled, since r²SCAN would spread it out, and moves with the valence-band top from r²SCAN to HSE06. It isn't known whether the defect can turn positive, since no starting structure put a second hole into the first one's distortion.", "At a charge of −1, it has 6 F at 2.02 Å, where In had 6 F at 2.08 Å. At a charge of 0 the defect has the localised hole. 60% of its orbital is on one Zn, with 34% in all on four F nearby. The Zn's 6 bonds to F, of 2.02 Å, shorten by between 0.00 and 0.15 Å.", "At a charge of 0 the defect can capture an electron from the conduction-band bottom, which frees 2.99 eV. The atoms then move, by 2.2 amu^½ Å in mass-weighted distance, and give 1.40 eV to phonons, so the emission peaks at 1.59 eV. Of that relaxation, 0.54 eV is the correction for the cell's size, mostly for the ions' polarisation beyond it. The motion and its forces are only those within the cell. By the forces that set off that motion, the phonons' mean energy is 65 meV, and so the Huang–Rhys factor is 21. That makes the band 0.71 eV wide at half its height in the cold, and 0.77 eV at 300 K. The two states' parabolas cross 0.45 eV up, which is the classical barrier to capture without light. Any error in HSE06's gap passes into these energies. Stiff modes rule the phonons' mean energy, so the Huang–Rhys factor is a lower bound. In our tests in GaN, this method's emission peaks were 0.15 to 0.9 eV too low.", "These further numbers aren't settled. A state at a charge of +1 isn't counted, since this method can't put a further, loosely held hole on the same footing as the trapped first one. If it is counted, then by r²SCAN's own states, at +1, 0 and −1, without the trapped one, (+1/0) lies 1.10 eV above the valence-band top.", "By this method a hole also traps itself in the perfect crystal, by 1.75 eV, so no more than the rest of its depth binds it to the defect.", "F₂ is taken as no richer than at 1000 K and 1 bar, and all else is at 0 K. With the Fermi level less than 2.34 eV below the conduction-band bottom its energy is below zero, so it would form until it had pushed the Fermi level back.", "Only the nearest neighbours are listed, so longer bonds may be left out. HSE06 often makes so wide a gap too narrow, by a few tenths of an eV or, in the widest, by over 2 eV, so levels may lie further from one edge or both than is given, and one just inside the true gap may be missed. The edges' error also passes into the formation energies of charged states, and of those with a shallow or localised carrier."]}, "run_times": {"this_property": ["Our DFT code, r²SCAN single point (8 atoms, 108 k-points): 9 s on 4 vCPUs (Intel Xeon Platinum 8375C).", "Our DFT code, HSE06 single point with band energies (8 atoms, 50 k-points, bands at 2 k-points): 12 s on 16 vCPUs (AMD EPYC).", "Our DFT code, r²SCAN single point with band energies (8 atoms, 196 k-points, bands at 4 k-points): 7 s on 4 vCPUs (AMD EPYC).", "Our DFT code, r²SCAN DFPT Γ-point phonons, permittivity and Born charges with their ground state (8 atoms, 108 k-points, further k-points of its own for the field's response): 16 s on 16 vCPUs (AMD EPYC).", "pydefect, finite-size charge corrections, 16 runs: 2 to 3 s each on 4 vCPUs (AMD EPYC), summing to 43 s.", "Its runs, timed or not, include those on the perfect crystal, and any on an element, but not those behind its hull of competing phases."]}}